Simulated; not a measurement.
{"formula": "C28H28N2O8", "space_group": "P-1", "property": "effective masses", "method": {"name": "r²SCAN+rVV10 without spin–orbit coupling or phonons, as the bare bands' conductivity masses, averaged over each edge's carriers at 300 K", "program": "The DFT code and BoltzTraP2 26.3.1", "known_error": "We have no test on crystals of molecules or on bands as narrow as its electrons', whose masses depend strongly on the functional, and whose real carriers often hop as small polarons."}, "notes": ["A carrier's mass is the harmonic mean over directions.", "The distance to the next band is the least at one k-point, among the states within 0.1 eV of the edge.", "A density-of-states mass gives the effective density of states at 300 K, and can lie under the conductivity mass where a band isn't parabolic.", "Values are capped at 50 mₑ. A heavier mass is only rough, and the interpolation's noise can make it far too light.", "Coordinates of k are in the reciprocal axes of the conventional cell.", "The remaining notes are on the crystal's structure and ground state.", "In a crystal of molecules, the gap in r²SCAN+rVV10 was typically 35 to 45% narrower than by G₀W₀ in our tests."], "values": {"electron_mass_mₑ": 16, "electron_masses_by_direction_mₑ": {"at 3° from b": 6.4, "at 9° from the normal to the bc plane": 44, "normal to the ab plane": "over 50"}, "electron_density_of_states_mass_mₑ": 13, "effective_density_of_conduction_states_at_300_K_per_cm3": 1.1e+21, "conduction_bottom_at": "zone-boundary point k = (0.5, −0.5, 0)", "distance_to_the_next_conduction_band_eV": 0.01, "hole_mass_mₑ": 1.5, "hole_masses_by_direction_mₑ": {"at 19° from b": 0.62, "at 2° from a": 2.6, "normal to the ab plane": "over 50"}, "hole_density_of_states_mass_mₑ": 2.9, "effective_density_of_valence_states_at_300_K_per_cm3": 1.3e+20, "valence_top_at": "zone-boundary point k = (0, 0, 0.5)", "distance_to_the_next_valence_band_eV": 0.33}, "structure": {"cell": {"a": 6.629, "b": 9.953, "c": 10.806, "alpha": 114.23, "beta": 91.34, "gamma": 106.94}, "sites": [["C", "2i", 0.0588, 0.2785, 0.2618], ["C", "2i", 0.1225, 0.8269, 0.9646], ["C", "2i", 0.1642, 0.425, 0.3904], ["C", "2i", 0.2008, 0.7691, 0.0586], ["C", "2i", 0.2196, 0.5703, 0.3888], ["C", "2i", 0.2662, 0.1704, 0.7998], ["C", "2i", 0.2893, 0.9048, 0.4419], ["C", "2i", 0.3246, 0.5319, 0.6128], ["C", "2i", 0.3437, 0.7023, 0.5049], ["C", "2i", 0.3589, 0.342, 0.8392], ["C", "2i", 0.3657, 0.0486, 0.4387], ["C", "2i", 0.3854, 0.5129, 0.7373], ["C", "2i", 0.3966, 0.6812, 0.6196], ["C", "2i", 0.4227, 0.8554, 0.5033], ["H", "2i", 0.0025, 0.8818, 1.0033], ["H", "2i", 0.0687, 0.6852, 0.0747], ["H", "2i", 0.0932, 0.1278, 0.7703], ["H", "2i", 0.1231, 0.8326, 0.4016], ["H", "2i", 0.1748, 0.579, 0.2961], ["H", "2i", 0.253, 0.9104, 0.9467], ["H", "2i", 0.2756, 0.8671, 0.1585], ["H", "2i", 0.2601, 0.0901, 0.3962], ["H", "2i", 0.3023, 0.1494, 0.8879], ["H", "2i", 0.3028, 0.4123, 0.9298], ["H", "2i", 0.3184, 0.7137, 0.0154], ["H", "2i", 0.3334, 0.1028, 0.7143], ["H", "2i", 0.4941, 0.7779, 0.7131], ["H", "2i", 0.4667, 0.6158, 0.1395], ["O", "2i", 0.0272, 0.6925, 0.8337], ["O", "2i", 0.0557, 0.1501, 0.2455], ["O", "2i", 0.2935, 0.369, 0.7246], ["O", "2i", 0.4908, 0.3814, 0.162], ["N", "2i", 0.2135, 0.4047, 0.5003]], "relaxed_in": "r²SCAN+rVV10", "starting_structure": "a measured one from the Crystallography Open Database"}, "ground_state": {"method": "r²SCAN+rVV10", "program": "dft", "energy_above_hull_meV_per_atom": 196, "magnetic_order": "none"}, "notes_on_the_results": {"notes": ["Electrons, whose edge lies at the zone-boundary point k = (0.5, −0.5, 0): 6.43 mₑ at 3° from b, 44.0 at 9° from the normal to the bc plane and 160 normal to the ab plane, with a harmonic mean of 16.3. Their density-of-states mass, with all bands and valleys, is 12.6 mₑ. At the edge's own wavevector, the next band lies 0.28 eV higher. Among the states within 0.1 eV of the edge, that vertical distance falls to about 0.01 eV.", "Holes, whose edge lies at the zone-boundary point k = (0, 0, 0.5): 0.62 mₑ at 19° from b, 2.60 at 2° from a and 2100 normal to the ab plane, with a harmonic mean of 1.50. Their density-of-states mass, with all bands and valleys, is 2.92 mₑ. At the edge's own wavevector, the next band lies 0.44 eV lower. Among the states within 0.1 eV of the edge, that vertical distance falls to about 0.33 eV."]}, "run_times": {"this_property": ["r²SCAN+rVV10 single point with band energies, 6 runs (66 atoms, 24 k-points): from 7 s (bands at 1 k-point) to 82 s (bands at 266 k-points) on 16 vCPUs, summing to 4.6 min.", "BoltzTraP2, band interpolation and Boltzmann transport (66 atoms, 5 bands, 578 irreducible k-points): 4 s on 4 vCPUs (Intel Xeon).", "Together these used 74 vCPU-minutes."]}}